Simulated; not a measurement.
{"formula": "La2NiPtP2", "space_group": "P-6m2", "property": "orbital make-up of the electronic states", "method": {"name": "r²SCAN, with Löwdin's projections of the states", "program": "our DFT code", "known_error": "In our tests on 61 crystals, our DFT code and VASP agreed within 0.05 eV on a centre and 1 point on a share nine times in ten, but another choice of orbitals often changes a share by 10 to 60% of itself, and typically moves a centre by 0.1 eV, or by 0.3 for an early metal's d and 0.7 for a metal's p."}, "notes": ["Our DFT code projects the states on free atoms' orbitals, made orthogonal by Löwdin's method, and our own script averages over energy, so counts and shares are approximate.", "A shell's centre is the mean energy of the middle 80% of its filled states, over all its element's atoms, and its marks are the means around their 10% and 90% points. Its count includes its share of the bonds, so a formally empty shell has one too.", "Energies are from the Fermi level, and states are counted down to −12 eV, or −17 for La 5d and P 3p. A shell may have gaps between its marks, so its centre is a mean and needn't be a level. Weight in a distant band can pull a mark far out, and the centre too.", "Densities of states are of both spins, and are converged to about 5%, except beside narrow peaks and in dips. Those at the Fermi level are averaged over about 0.1 eV, so beside a steep edge they take in its tail.", "The rest of the states lies in shells that aren't named, such as most elements' outer s, or in no orbital, as between the atoms. Most metals' empty p shells aren't projected on, so their neighbours' counts and shares take in part of that weight.", "The d shell of La is wide enough to take in part of the neighbours' states, so its weight in the filled states and at the Fermi level can be too high.", "The f shell of La is empty in the free atom, so its count is mixed in from other states, and its weight in the filled states and at the Fermi level depends much on the projection.", "These states are calculated without spin–orbit coupling, which would split Pt 5d."], "structure": {"cell": {"a": 4.122, "c": 8.273}, "sites": [["La", "2g", 0, 0, 0.2424], ["Ni", "1c", "1/3", "2/3", 0], ["Pt", "1f", "2/3", "1/3", 0.5], ["P", "1d", "1/3", "2/3", 0.5], ["P", "1e", "2/3", "1/3", 0]], "relaxed_in": "r²SCAN", "starting_structure": "a calculated one from the Open Quantum Materials Database"}, "values": {"filled_shells": {"La 5d": {"electrons_per_atom": 2.1, "centre_eV": -3.07, "lower_mark_eV": null, "upper_mark_eV": -0.7}, "La 4f": {"electrons_per_atom": 0.2, "centre_eV": -2.15, "lower_mark_eV": -5.3, "upper_mark_eV": -0.5}, "Ni 3d": {"electrons_per_atom": 8.9, "centre_eV": -1.84, "lower_mark_eV": -3.3, "upper_mark_eV": -0.9}, "Pt 5d": {"electrons_per_atom": 8.9, "centre_eV": -4.02, "lower_mark_eV": -5.9, "upper_mark_eV": -1.8}, "P 3p": {"electrons_per_atom": 3.8, "centre_eV": -3.64, "lower_mark_eV": -6.1, "upper_mark_eV": -1.0}}, "states_at_the_fermi_level_per_eV_per_atom": 0.33, "mean_states_per_eV_per_atom_in_ranges_from_the_fermi_level": {"−1.5 to 0 eV": 0.73, "−0.3 to 0 eV": 0.27, "0 to 0.3 eV": 0.57, "0 to 1.5 eV": 0.45}, "shares_at_the_fermi_level_percent": {"La 5d": 53, "P 3p": 13, "Ni 3d": 9, "Pt 5d": 7, "La 4f": 5, "the rest": 13}, "states_at_the_fermi_level_per_eV_per_atom_of_its_element": {"La 5d": 0.53, "La 4f": 0.045, "Ni 3d": 0.18, "Pt 5d": 0.14, "P 3p": 0.13}}, "ground_state": {"method": "r²SCAN", "program": "our DFT code", "energy_above_hull_meV_per_atom": 17, "magnetic_order": "none"}, "notes_on_the_results": {"notes": ["Part of La 5d lies far down, among the s bands, which pull its lower mark down to −8.4 eV, so that isn't given as a value.", "Within 1.5 eV of the Fermi level the density of states, per eV and atom and averaged over about 0.1 eV, is highest (1.51) at −0.95 eV. It stays above half of that from −1.58 to −0.78 eV, which reaches beyond those 1.5 eV. Within 1.5 eV of the Fermi level it is lowest (0.11) at +1.40 eV."]}, "run_times": {"this_property": ["Our DFT code, r²SCAN single point with density of states (6 atoms, 500 k-points, 2,592-point k-mesh for the density of states): 53 s on 4 vCPUs (AMD EPYC)."]}}